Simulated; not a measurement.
{"formula": "Ta4CrRu3", "space_group": "P4/mmm", "property": "plasma frequency and Fermi velocity", "method": {"name": "r²SCAN", "program": "The DFT code and BoltzTraP2 26.3.1", "known_error": "In our tests on 28 metals, its plasma frequencies missed the measured ones by 13% in the median and were mostly too high, most of all in the magnets Fe and FeSn, at 1.7 and 2.6 times the measured."}, "notes": ["BoltzTraP2 interpolated the bands from 2673 irreducible k-points. The sums over the Fermi surface are at 300 K, without spin–orbit coupling. The plasma frequency is Drude's, unscreened. All electrons are taken to have one mean free path λ, which isn't calculated. Correlations that make electrons heavier are left out.", "These are the figures of the magnetic order that is given, and can change much with that order.", "The remaining notes are on the crystal's structure and ground state.", "r²SCAN puts the magnetic metals Cr, Fe and Co too low in energy beside many of their compounds, so one that has been made can seem unstable, most of all where that element is among its competing phases.", "The magnetic orders were compared without spin–orbit coupling, which is strong on Ru, and can change which is lowest."], "caution": "The crystal's structure or ground state is in some doubt; see the notes after the results.", "structure": {"cell": {"a": 3.129, "c": 12.614}, "sites": [["Ta", "2g", 0, 0, 0.1171], ["Ta", "2g", 0, 0, 0.3736], ["Cr", "1c", 0.5, 0.5, 0], ["Ru", "1d", 0.5, 0.5, 0.5], ["Ru", "2h", 0.5, 0.5, 0.2492]], "relaxed_in": "r²SCAN", "starting_structure": "a calculated one from the Alexandria database"}, "values": {"plasma_frequency_eV": 4.15, "rms_fermi_velocity_1e5_m_per_s": 3.72, "resistivity_times_mean_free_path_1e-16_ohm_m2": 12.3, "lowest_plasma_frequency_eV": 3.36, "highest_plasma_frequency_eV": 4.49, "resistivity_times_mean_free_path_along_best_axis_1e-16_ohm_m2": 10.4, "resistivity_times_mean_free_path_along_worst_axis_1e-16_ohm_m2": 19.1, "spin_polarisation_of_current_percent": 5}, "ground_state": {"method": "r²SCAN", "program": "dft", "energy_above_hull_meV_per_atom": 47, "magnetic_order": "ferromagnetic", "kind_of_order_is_decided_in_this_method": false}, "notes_on_the_results": {"notes": ["The plasma frequency is 4.49 eV in the ab plane and 3.36 along c, with a root mean square of 4.15.", "The resistivity times λ is 10.4 × 10⁻¹⁶ Ω m² in the ab plane and 19.1 along c, with a harmonic mean of 12.3.", "The mean plasma frequency is 3.01 eV for the majority spin and 2.85 eV for the minority spin, which add in squares. In these sums the two spins have 0.51 and 0.22 states per eV and atom, with root-mean-square velocities of 3.23 and 4.65 × 10⁵ m/s. With one relaxation time, the current's spin polarisation is 5%, in favour of the majority spin.", "The remaining notes are on the crystal's structure and ground state.", "The magnetic order is undecided, since the lowest states are too close to rank with confidence. DFT often gives a metal weak moments that the real one lacks, so this one's may not be real."]}, "run_times": {"this_property": ["r²SCAN single point with band energies, 13 runs (8 atoms, 784 k-points, spin-polarised): from 17 s (bands at 180 k-points) to 33 s (bands at 668 k-points) on 16 vCPUs (AMD EPYC), summing to 5.9 min.", "BoltzTraP2, band interpolation and Boltzmann transport, 5 runs (8 atoms, 19 bands): from 7 s (77 irreducible k-points) to 69 s (2,673 irreducible k-points) on 4 vCPUs (AMD EPYC), summing to 1.9 min.", "Together these used 1.7 vCPU-hours."]}}